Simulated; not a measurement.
{"formula": "PbIn2I2Br2", "space_group": "C2/m", "property": "spin–orbit splittings at the band edges", "method": {"name": "r²SCAN with spin–orbit coupling", "program": "dft", "known_error": "In our tests on 11 semiconductors with no atom heavier than tellurium, r²SCAN's split-off energies were typically 5% under the measured ones (in Carrier and Wei, arXiv:cond-mat/0403409), while its gaps are usually too narrow, and its spin splittings have had only one test against measurement (Sakano et al., arXiv:1205.3005)."}, "notes": ["The bands, and so the gap, were made self-consistent with spin–orbit coupling, with no atom moved.", "The crystal has an inversion, which with time reversal keeps every level twofold, so no band's spins are split.", "Coordinates of k are in the reciprocal axes of the conventional cell.", "The remaining notes are on the crystal's structure and ground state.", "Without spin–orbit coupling, the gap in r²SCAN+rVV10 of a compound of Pb, Bi or Po can be far wider than the real one, as it is in PbTe and Bi₂Te₃.", "With spin–orbit coupling a gap in r²SCAN+rVV10 is usually too narrow, so it needn't be nearer the real one than the gap without."], "structure": {"cell": {"a": 15.891, "b": 4.448, "c": 7.974, "beta": 112.04}, "sites": [["Pb", "2a", 0, 0, 0], ["In", "4i", 0.129, 0, 0.5661], ["I", "4i", 0.2141, 0, 0.2324], ["Br", "4i", 0.4821, 0, 0.2426]], "relaxed_in": "r²SCAN+rVV10", "starting_structure": "a calculated one from the Alexandria database"}, "values": {"r²SCAN_gap_without_the_coupling_eV": 1.69, "r²SCAN_gap_with_the_coupling_eV": 1.47, "valence_top_at": "near k = (0.21, 0.04, 0.31)", "conduction_bottom_at": "Γ", "valence_spin_splitting_meV": 0, "valence_spin_splitting_coefficient_α_eV_Å": 0, "conduction_spin_splitting_meV": 0, "conduction_spin_splitting_coefficient_α_eV_Å": 0}, "ground_state": {"method": "r²SCAN+rVV10", "program": "dft", "energy_above_hull_meV_per_atom": 48, "magnetic_order": "none"}, "notes_on_the_results": {"notes": ["Without the coupling, neither edge is a threefold level that lies clear of the other bands, so no split-off energy is given."]}, "run_times": {"this_property": ["r²SCAN single point, 2 runs (7 atoms): 11 s (36 k-points) and 18 s (160 k-points) on 4 vCPUs (Intel Xeon).", "r²SCAN single point with band energies, 3 runs (7 atoms, 36 k-points): from 10 s (bands at 10 k-points) to 25 s (bands at 101 k-points) on 4 vCPUs (Intel Xeon), summing to 55 s.", "r²SCAN+SOC single point with band energies (7 atoms, 36 k-points, with a search for the band edges over many further k-points): 14 s on 16 vCPUs (Intel Xeon).", "Together these used 9.3 vCPU-minutes."]}}